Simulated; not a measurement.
{"formula": "Sr4N2Cl5", "space_group": "Immm", "property": "electric field gradients and quadrupole couplings", "method": {"name": "r²SCAN+rVV10", "program": "dft", "known_error": "In our tests on 74 crystals, none a known magnet or with a U, 83 quadrupole couplings lay typically 10% from the measured ones, but small ones can be far off, and in four salts with nearly degenerate d orbitals Fe's Mössbauer splittings were mostly 1.6 to 3 times too large."}, "notes": ["The gradients are for atoms at rest. Vzz is the tensor's principal value of largest size. A coupling is the size of eQVzz/h, for the isotope's tabulated quadrupole moment Q (Stone, IAEA, INDC(NDS)-0833, 2021). A site's number counts its element's sites in the structure's order.", "The gradients are those of the magnetic state, whose order, uneven filling of the orbitals or slight distortion can give a site a gradient or an asymmetry that the structure's symmetry forbids. Where it makes a site's atoms differ, the largest is given. An NQR line leaves out the hyperfine field of that order, which would split it.", "The remaining notes are on the crystal's structure and ground state.", "r²SCAN+rVV10 can choose the wrong magnetic order, or give one to a crystal that really has none."], "caution": "Some of these results are doubtful; see the notes after them.", "structure": {"cell": {"a": 4.119, "b": 7.594, "c": 17.122}, "sites": [["Sr", "4g", 0, 0.2858, 0], ["Sr", "4i", 0, 0, 0.3166], ["N", "4i", 0, 0, 0.4608], ["Cl", "2b", 0, 0.5, 0.5], ["Cl", "8l", 0, 0.2309, 0.1683]], "relaxed_in": "r²SCAN+rVV10", "starting_structure": "a calculated one, made by putting other elements into a structure from the Materials Project or the Crystallography Open Database and relaxing it with the learned potential PET-OMat"}, "values": {"sites": {"Sr1": {"Vzz_1e21_V_per_m2": 5.07, "asymmetry": 0.13, "isotope": "87Sr", "quadrupole_coupling_size_MHz": 37.4, "highest_NQR_line_MHz": 6.23}, "Sr2": {"Vzz_1e21_V_per_m2": -2.68, "asymmetry": 0.93, "isotope": "87Sr", "quadrupole_coupling_size_MHz": 19.7, "highest_NQR_line_MHz": 3.05}, "N": {"Vzz_1e21_V_per_m2": -5.69, "asymmetry": 0.25, "isotope": "14N", "quadrupole_coupling_size_MHz": 2.81, "highest_NQR_line_MHz": 2.28}, "Cl1": {"Vzz_1e21_V_per_m2": -5.38, "asymmetry": 0.1, "Vzz_axis": "along c", "isotope": "35Cl", "quadrupole_coupling_size_MHz": 10.6, "highest_NQR_line_MHz": 5.33}, "Cl2": {"Vzz_1e21_V_per_m2": 1.64, "asymmetry": 0.28, "Vzz_axis": "at 44° to its shortest bond (to Sr)", "isotope": "35Cl", "quadrupole_coupling_size_MHz": 3.23, "highest_NQR_line_MHz": 1.64}}}, "ground_state": {"method": "r²SCAN+rVV10", "program": "dft", "energy_above_hull_meV_per_atom": 33, "magnetic_order": "antiferromagnetic"}, "notes_on_the_results": {"notes": ["By Löwdin's projections, Cl1's p orbital along the axis of Vzz holds 1.88 electrons, and the two across it 1.79 each on average; Cl2's p orbital along the axis of Vzz holds 1.80 electrons, and the two across it 1.83 each on average. These counts move charge from anions to cations, so they compare only between sites with like neighbours, and to about 0.03 electron. In our tests an imbalance of under 0.2 electron followed the gradient poorly.", "Where the asymmetry is near 1, Vzz's sign and axis say little.", "The remaining notes are on the crystal's structure and ground state.", "Where a spin is spread over several atoms, as here, the gap in r²SCAN+rVV10 was typically about half of HSE06's in our tests."]}, "run_times": {"this_property": ["r²SCAN+rVV10 single point with electric field gradients (22 atoms, 96 k-points, spin-polarised): 53 s on 16 vCPUs (Intel Xeon).", "r²SCAN+rVV10 single point (22 atoms, 96 k-points, spin-polarised): 69 s on 16 vCPUs (Intel Xeon).", "Together these used 33 vCPU-minutes."]}}